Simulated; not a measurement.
{"formula": "Na3La2CeTe6", "space_group": "C2/m", "property": "orbital make-up of the electronic states", "method": {"name": "r²SCAN+rVV10, with Löwdin's projections of the states", "program": "our DFT code", "known_error": "In our tests on 61 crystals, our DFT code and VASP agreed within 0.05 eV on a centre and 1 point on a share nine times in ten, but another choice of orbitals often changes a share by 10 to 60% of itself, and typically moves a centre by 0.1 eV, or by 0.3 for an early metal's d and 0.7 for a metal's p."}, "notes": ["Our DFT code projects the states on free atoms' orbitals, made orthogonal by Löwdin's method, and our own script averages over energy, so counts and shares are approximate.", "A shell's centre is the mean energy of the middle 80% of its filled states, over all its element's atoms, and its marks are the means around their 10% and 90% points. Its count includes its share of the bonds, so a formally empty shell has one too.", "Energies are from the valence-band top, and states are counted down to −12 eV, or −17 for La 5d, Ce 5d, Te 5s and Te 5p. A shell may have gaps between its marks, so its centre is a mean and needn't be a level. Weight in a distant band can pull a mark far out, and the centre too.", "The shares of the highest filled and the lowest empty state are means over any states that are degenerate with them. Those within 0.3 eV can differ, since a flatter band nearby can outweigh that state.", "The rest of the states lies in shells that aren't named, such as most elements' outer s, or in no orbital, as between the atoms. Most metals' empty p shells aren't projected on, so their neighbours' counts and shares take in part of that weight.", "The d shells of La and Ce are wide enough to take in part of the neighbours' states, so their weight in the filled states can be too high.", "The f shell of La is empty in the free atom, so its count is mixed in from other states, and its weight in the filled states depends much on the projection.", "These states are calculated without spin–orbit coupling, which would split Ce 4f and Te 5p.", "The remaining notes are on the crystal's structure and ground state.", "r²SCAN leaves the 4f electron of trivalent Ce at the Fermi level, which can make an insulator a metal. A partly filled 4f shell has several states in r²SCAN, and a calculation can end in one that is up to 0.1 eV per atom above the lowest.", "r²SCAN+rVV10 can choose the wrong magnetic order, or give one to a crystal that really has none."], "caution": "The crystal's structure or ground state is in some doubt; see the notes after the results.", "values": {"filled_shells": {"La 5d": {"electrons_per_atom": 1.8, "centre_eV": null, "lower_mark_eV": null, "upper_mark_eV": -1.6}, "La 4f": {"electrons_per_atom": 0.2, "centre_eV": -1.53, "lower_mark_eV": -3.7, "upper_mark_eV": -1.0}, "Ce 5d": {"electrons_per_atom": 1.8, "centre_eV": null, "lower_mark_eV": null, "upper_mark_eV": -1.6}, "Ce 4f": {"electrons_per_atom": 1.2, "centre_eV": -0.13, "lower_mark_eV": -1.4, "upper_mark_eV": 0.0}, "Te 5s": {"electrons_per_atom": 1.7, "centre_eV": -10.5, "lower_mark_eV": -10.8, "upper_mark_eV": -10.2}, "Te 5p": {"electrons_per_atom": 4.7, "centre_eV": -2.09, "lower_mark_eV": -3.1, "upper_mark_eV": -1.2}}, "shares_within_0.3_eV_of_the_valence_band_top_percent": {"Ce 4f": 99}, "shares_within_0.3_eV_of_the_conduction_band_bottom_percent": {"Ce 4f": 78, "La 5d": 11, "Ce 5d": 4, "Te 5p": 3, "La 4f": 1, "the rest": 3}, "shares_of_the_highest_filled_state_percent": {"Ce 4f": 99}, "shares_of_the_lowest_empty_state_percent": {"La 5d": 57, "Ce 5d": 26, "Te 5p": 7, "the rest": 10}}, "structure": {"cell": {"a": 7.974, "b": 13.811, "c": 7.856, "beta": 109.78}, "sites": [["Na", "2a", 0, 0, 0], ["Na", "4g", 0, 0.333, 0], ["La", "4h", 0, 0.1666, 0.5], ["Ce", "2d", 0, 0.5, 0.5], ["Te", "4i", 0.2506, 0, 0.745], ["Te", "8j", 0.2472, 0.3345, 0.7452]], "relaxed_in": "r²SCAN+rVV10", "starting_structure": "a calculated one from the Alexandria database"}, "ground_state": {"method": "r²SCAN+rVV10", "program": "our DFT code", "energy_above_hull_meV_per_atom": 0, "magnetic_order": "antiferromagnetic", "kind_of_order_is_decided_in_this_method": false}, "notes_on_the_results": {"notes": ["Part of La 5d lies far down, among the s bands, which pull its lower mark down to −8.9 eV, and can pull its centre too, which comes out at −2.85 eV, so neither is given as a value.", "Part of Ce 5d lies far down, among the s bands, which pull its lower mark down to −9.0 eV, and can pull its centre too, which comes out at −2.85 eV, so neither is given as a value.", "The remaining notes are on the crystal's structure and ground state.", "The magnetic order is undecided, since the lowest states are too close to rank with confidence. The spins lie 7.9 Å or more apart and hardly couple, so they would be paramagnetic at all but the lowest temperatures.", "Beside the open 4f shell of trivalent Ce, the gap in r²SCAN+rVV10 usually opens at the 4f levels, and one of this size was typically a third of HSE06's in our tests."]}, "run_times": {"this_property": ["Our DFT code, r²SCAN+rVV10 single point with density of states (24 atoms, 48 k-points, 280-point k-mesh for the density of states, spin-polarised): 6.4 min on 16 vCPUs (Intel Xeon)."]}}